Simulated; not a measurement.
{"formula": "CsRbAuI", "space_group": "R3m", "property": "relaxed structure and formation energy", "method": {"name": "r²SCAN+rVV10", "program": "our DFT code"}, "notes": ["A learned potential took the relaxation's first steps, and DFT finished it. No distortion of lower symmetry was looked for, except any that an order of spins or orbitals brings, so the crystal may be unstable against one.", "The values with spin–orbit coupling rest on a further run, with no atom moved. All the others leave it out. In our tests on six compounds, our DFT code and VASP differed by 0.01 eV per atom on average in the coupling's effect on the formation energy.", "The hull is built from a list of measured and predicted phases of these elements, in the same method. Most of those were relaxed by a learned potential and then loosely by DFT, which in a few left the potential's cell as it was.", "In our tests the cohesive energies of 22 transition metals missed by 0.4 eV per atom on average, and a compound carries its elements' errors in proportion.", "The formation energy is relative to bcc Cs, bcc Rb, fcc Au and solid I₂.", "Our list of phases has no other structure of this formula, so none was compared.", "In our tests on compounds of Rh, Ir, Pd, Pt or Au with oxygen or a halogen, the gap in r²SCAN+rVV10 was typically 30 to 50% narrower than HSE06's, which may itself be too wide."], "values": {"formation_energy_eV_per_atom": -0.934, "energy_above_hull_meV_per_atom": 98, "cohesive_energy_eV_per_atom": 2.65, "band_gap_eV": 3.22, "gap_is_direct": false, "least_direct_gap_eV": 3.38, "density_g_per_cm3": 4.76, "volume_Å3_per_atom": 47.25, "magnetic_order": "none", "formation_energy_with_spin_orbit_eV_per_atom": -0.894, "band_gap_with_spin_orbit_eV": 3.16, "least_direct_gap_with_spin_orbit_eV": 3.19, "dimensions_of_bonding": 3, "is_polar": true, "nearest_neighbours_Å": {"Rb–Au": 3.5, "Cs–Au": 3.61, "Rb–I": 3.61}, "neighbours": {"Cs": "3 Au at 3.61 Å and 3 I at 3.78 Å", "Rb": "3 Au at 3.50 Å and 3 I at 3.61 Å", "Au": "3 Rb at 3.50 Å and 3 Cs at 3.61 Å", "I": "3 Rb at 3.61 Å and 3 Cs at 3.78 Å [IRb₃Cs₃ octahedron, angles 82 to 96°]"}, "lowest_mixture_of_other_formulas": [{"formula": "RbAu", "space_group": "Cmcm", "share_of_atoms": 0.5, "formation_energy_eV_per_atom": -0.26, "structure_is_from": "Alexandria"}, {"formula": "CsI", "space_group": "Pm-3m", "share_of_atoms": 0.5, "formation_energy_eV_per_atom": -1.802, "structure_is_from": "the Materials Project"}], "energy_above_that_mixture_meV_per_atom": 98}, "structure": {"cell": {"a": 4.957, "c": 26.65}, "sites": [["Cs", "3a", 0, 0, 0], ["Rb", "3a", 0, 0, 0.1582], ["Au", "3a", 0, 0, 0.749], ["I", "3a", 0, 0, 0.5741]], "relaxed_in": "r²SCAN+rVV10", "before_relaxation": {"source": "a calculated one from the Alexandria database", "space_group": "R3m", "cell": {"a": 5.146, "c": 27.212}, "sites": [["Cs", "3a", 0, 0, 0], ["Rb", "3a", 0, 0, 0.1618], ["Au", "3a", 0, 0, 0.7505], ["I", "3a", 0, 0, 0.5763]]}}, "notes_on_the_results": {"notes": ["The RbAu in the mixture lies 20 meV per atom below a measured form, which is in space group Pm-3m (COD 1517938).", "No moments survive from a start with parallel spins.", "The band gap is indirect, from a point near k = (0.33, 0.33, 0.5) to the zone-boundary point k = (0, 0, 1.5). The least direct gap lies at the zone-boundary point k = (0, 0, 1.5). Here k is in the reciprocal axes of the conventional cell."], "on_the_method": {"known_error": "On compounds with a large volume per atom in our tests, it missed measured formation enthalpies by 0.06 eV per atom and volumes by 1.7% on average. Its competing phases and elements may have used any of our builds. Put on one zero, their energies agreed within 0.13 meV per atom in nine of ten, but about one magnetic run in fifty ended in another state."}}, "run_times": {"relaxation_and_ground_state": ["The learned potential PET-MAD, first guess at the structure, which DFT may not use (4 atoms): 10 s on 4 vCPUs (AMD EPYC).", "Our DFT code, r²SCAN+rVV10 single point, 2 runs (4 atoms): 6 s (32 k-points) and 9 s (49 k-points, spin-polarised) on 4 vCPUs (Intel Xeon).", "Our DFT code, r²SCAN+rVV10 relaxation, 2 runs (4 atoms): 14 s (242 k-points, 2 steps) and 15 s (49 k-points, 7 steps) on 4 vCPUs (Intel Xeon).", "Our DFT code, r²SCAN+rVV10 single point with band energies, 2 runs (4 atoms, 50 k-points): 10 s (bands at 31 k-points) and 13 s (bands at 57 k-points) on 4 vCPUs (Intel Xeon).", "Our DFT code, r²SCAN+rVV10+SOC single point with band energies (4 atoms, 32 k-points, bands at 8 k-points): 14 s on 4 vCPUs (Intel Xeon).", "Together these used 6.1 vCPU-minutes."]}}